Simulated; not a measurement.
{"formula": "C12H10MnN2O6", "space_group": "C2/c", "property": "effective masses", "method": {"name": "r²SCAN+rVV10 without spin–orbit coupling or phonons, as the bare bands' conductivity masses, averaged over each edge's carriers at 300 K", "program": "The DFT code and BoltzTraP2 26.3.1", "known_error": "We have no test on magnets or on bands as narrow as its electrons' and holes', whose masses depend strongly on the functional, and whose real carriers often hop as small polarons."}, "notes": ["A carrier's mass is the harmonic mean over directions.", "The distance to the next band is the least at one k-point, among the states within 0.1 eV of the edge.", "The masses are averaged over magnetic domains.", "The moments are held in their order, which a real crystal may have lost at 300 K. Another order, even of nearly the same energy, can halve or double a heavy mass.", "Values are capped at 50 mₑ. A heavier mass is only rough, and the interpolation's noise can make it far too light.", "The remaining notes are on the crystal's structure and ground state.", "Without a U, the gap in r²SCAN+rVV10 of a compound with moments on an open d shell can be several times too narrow.", "r²SCAN+rVV10 can choose the wrong magnetic order, or give one to a crystal that really has none."], "caution": "Some of these results are doubtful; see the notes after them.", "values": {"electron_mass_mₑ": 47, "electron_masses_by_direction_mₑ": {"along [101]": 23, "along b": "over 50", "at 6° from [10−1]": "over 50"}, "electron_density_of_states_mass_mₑ": 12, "effective_density_of_conduction_states_at_300_K_per_cm3": 1.1e+21, "distance_to_the_next_conduction_band_of_its_spin_eV": 0.03, "hole_mass_mₑ": "over 50", "hole_masses_by_direction_mₑ": {"along b": "over 50", "at 21° from [101]": "over 50", "at 15° from [10−1]": "over 50"}, "hole_density_of_states_mass_mₑ": 21, "effective_density_of_valence_states_at_300_K_per_cm3": 2.3e+21, "distance_to_the_next_valence_band_of_its_spin_eV": 0.0}, "structure": {"cell": {"a": 11.337, "b": 7.966, "c": 12.618, "beta": 98.48}, "sites": [["N", "8f", 0.0718, 0.0755, 0.3421], ["H", "8f", 0.1211, 0.3045, 0.0292], ["H", "8f", 0.1601, 0.2188, 0.4637], ["H", "8f", 0.1933, 0.4396, 0.2033], ["H", "8f", 0.2127, 0.028, 0.0865], ["H", "8f", 0.2553, 0.2737, 0.2619], ["Mn", "4e", 0, 0.2964, 0.25], ["C", "8f", 0.0282, 0.3751, 0.6451], ["C", "8f", 0.0292, 0.0756, 0.8066], ["C", "8f", 0.0406, 0.2146, 0.8757], ["C", "8f", 0.1098, 0.1975, 0.9759], ["C", "8f", 0.1327, 0.0919, 0.4403], ["C", "8f", 0.1585, 0.0433, 0.0088], ["O", "8f", 0.0293, 0.4887, 0.3686], ["O", "8f", 0.1392, 0.3621, 0.6712], ["O", "8f", 0.1843, 0.319, 0.2174]], "relaxed_in": "r²SCAN+rVV10", "starting_structure": "a measured one from the Crystallography Open Database"}, "ground_state": {"method": "r²SCAN+rVV10", "program": "dft", "energy_above_hull_meV_per_atom": 186, "magnetic_order": "antiferromagnetic"}, "notes_on_the_results": {"notes": ["Electrons: 23.2 mₑ along [101], 90 along b and 110 at 6° from [10−1], with a harmonic mean of 47.3. Their density-of-states mass, with all bands and valleys, is 12.2 mₑ. At the edge's own wavevector, the next band of its spin lies 0.07 eV higher. Among the states within 0.1 eV of the edge, that vertical distance falls to about 0.03 eV.", "Holes: 250 mₑ along b, 310 at 21° from [101] and 990 at 15° from [10−1], with a harmonic mean of 360. Their density-of-states mass, with all bands and valleys, is 20.5 mₑ. At the edge's own wavevector, the next band of its spin lies 0.01 eV lower. Among the states within 0.1 eV of the edge, that vertical distance falls to zero.", "The gap of these bands, 1.45 eV, is well under HSE06's, 2.87, so their edges may be other states than the real ones, or have other shapes.", "The magnetic cell is twice as large as the crystal's primitive cell. That folds the bands, so the next band can be the same one, brought from another wavevector.", "A check of the slopes at some points suggests that the interpolation makes the electrons about 11% too heavy.", "The remaining notes are on the crystal's structure and ground state.", "Its volume ends 5% smaller than in the measured structure from which it began. The calculation leaves out thermal and zero-point expansion."]}, "run_times": {"this_property": ["r²SCAN+rVV10 single point with band energies, 8 runs (124 atoms, 50 k-points, spin-polarised): from 1.9 min (bands at 1 k-point) to 9.2 min (bands at 160 k-points) on 16 vCPUs (AMD EPYC), summing to 44 min.", "BoltzTraP2, band interpolation and Boltzmann transport (124 atoms, 16 bands, 115 irreducible k-points): 4 s on 4 vCPUs (AMD EPYC).", "Together these used 12 vCPU-hours."]}}